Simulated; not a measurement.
{"formula": "BaTi2O5", "space_group": "C2", "property": "Seebeck coefficient against doping and temperature", "of": {"carriers": "electrons"}, "method": {"name": "Boltzmann equation at a constant relaxation time, on r²SCAN's bands with spin–orbit coupling", "program": "The DFT code and BoltzTraP2 26.3.1", "known_error": "In our only tests with gaps over 1 eV in r²SCAN, on three oxides and TiCoSb, whose gaps reach 2.2 eV, it fell short of all 14 measured coefficients, typically by a third. Our checks add no k-points between the lines that a note describes, so a value can occasionally be off by several times what they show, above all where many bands cross near an edge, as in a supercell."}, "notes": ["Each mass is that of one parabolic band with as many electrons and the same conductivity or Seebeck coefficient.", "While one sign of carrier conducts, the coefficient depends on how the relaxation time changes with energy, and not on its length. The second set of values has scattering in proportion to the density of states, which in doped crystals missed measurements by more, nearly always falling short, and sometimes had the wrong sign.", "The highest power factor is sought among the dopings of 10¹⁷ to 10²¹ per cm³ that give the coefficient the carriers' own sign, and leave the Fermi level within 0.5 eV of the gap.", "Doping only moves the Fermi level in the static crystal's bands, which is crude at 10²¹ per cm³. Phonon drag and polarons are left out, and whether the crystal can be so doped or so heated isn't calculated.", "The remaining notes are on the crystal's structure and ground state.", "The gap in r²SCAN is typically 20 to 30% too narrow, by our tests."], "caution": "Some of these results are doubtful; see the notes after them.", "values": {"net_doping_per_cm3": [1e+18, 1e+19, 1e+20, 1e+21], "seebeck_coefficient_microvolt_per_K": {"300 K": [-531, -335, -154, -40], "600 K": [-622, -424, -231, -78], "900 K": [-674, -476, -281, -110]}, "seebeck_coefficient_with_scattering_by_density_of_states_microvolt_per_K": {"300 K": [-477, -282, -108, -2], "600 K": [-568, -371, -182, -35], "900 K": [-620, -422, -228, -62]}, "seebeck_coefficient_by_axis_microvolt_per_K": {"best conducting": {"300 K": [-537, -340, -160, -48], "600 K": [-632, -435, -243, -89], "900 K": [-687, -489, -294, -120]}, "second": {"300 K": [-532, -336, -154, -25], "600 K": [-616, -418, -224, -59], "900 K": [-660, -462, -266, -88]}, "third": {"300 K": [-503, -306, -114, -13], "600 K": [-565, -367, -170, -26], "900 K": [-614, -415, -220, -85]}}, "conductivity_over_relaxation_time_1e18_per_ohm_m_s": {"300 K": [0.023, 0.23, 2.2, 16], "600 K": [0.02, 0.2, 1.9, 15], "900 K": [0.017, 0.17, 1.7, 14]}, "conductivity_over_relaxation_time_by_axis_1e18_per_ohm_m_s": {"best conducting": {"300 K": [0.038, 0.38, 3.7, 32], "600 K": [0.035, 0.35, 3.5, 31], "900 K": [0.033, 0.33, 3.2, 29]}, "second": {"300 K": [0.022, 0.22, 2.1, 14], "600 K": [0.019, 0.19, 1.9, 13], "900 K": [0.016, 0.16, 1.6, 11]}, "third": {"300 K": [0.008, 0.078, 0.65, 1.4], "600 K": [0.0049, 0.049, 0.42, 1.3], "900 K": [0.0033, 0.032, 0.29, 1.3]}}, "fermi_level_above_the_conduction_band_bottom_eV": {"300 K": [-0.1, -0.03, 0.04, 0.23], "600 K": [-0.25, -0.13, 0.0, 0.22], "900 K": [-0.43, -0.25, -0.06, 0.19]}, "conductivity_mass_in_electron_masses": {"300 K": [1.2, 1.2, 1.3, 1.8], "600 K": [1.4, 1.4, 1.5, 1.9], "900 K": [1.6, 1.6, 1.7, 2.0]}, "seebeck_mass_in_electron_masses": {"300 K": [1.3, 1.3, 1.4, 1.3], "600 K": [1.3, 1.3, 1.4, 1.4], "900 K": [1.4, 1.4, 1.4, 1.4]}, "highest_power_factor_over_relaxation_time_1e10_W_per_m_K2_s": {"300 K": 5.1, "600 K": 12, "900 K": 19}, "doping_at_that_power_factor_per_cm3": {"300 K": 1e+20, "600 K": 3e+20, "900 K": 5e+20}, "seebeck_coefficient_at_that_power_factor_microvolt_per_K": {"300 K": -141, "600 K": -156, "900 K": -161}, "gap_of_these_bands_eV": 2.57}, "structure": {"cell": {"a": 16.902, "b": 3.926, "c": 9.475, "beta": 102.98}, "sites": [["Ba", "2a", 0, 0, 0], ["Ba", "4c", 0.1317, 0.9979, 0.4836], ["Ti", "4c", 0.0387, 0.4714, 0.7095], ["Ti", "4c", 0.1665, 0.5054, 0.1955], ["Ti", "4c", 0.2064, 0.5098, 0.8729], ["O", "2b", 0, 0.51, 0.5], ["O", "4c", 0.035, 0.0162, 0.7093], ["O", "4c", 0.0577, 0.5111, 0.2111], ["O", "4c", 0.1084, 0.5051, 0.9263], ["O", "4c", 0.1525, 0.5059, 0.6858], ["O", "4c", 0.1753, 0.0065, 0.1627], ["O", "4c", 0.2109, 0.5032, 0.3776], ["O", "4c", 0.2352, 0.0073, 0.8991]], "relaxed_in": "r²SCAN", "starting_structure": "a measured one from the Crystallography Open Database"}, "ground_state": {"method": "r²SCAN", "program": "dft", "energy_above_hull_meV_per_atom": 5, "magnetic_order": "none"}, "notes_on_the_results": {"notes": ["The bands have a gap of 2.57 eV, against a gap of 2.57 eV without spin–orbit coupling.", "Within 0.3 eV of their bottom, the conduction bands have minima at the zone-boundary point k = (1, 0, −0.5) (one valley) and at the zone-boundary point k = (1, 0, 0) (one valley, 0.23 eV higher). Here k is in the reciprocal axes of the conventional cell. Valleys with a barrier of under 15 meV between them count as one. Where two bands cross, the interpolation can make the crossing look like a valley.", "The sums count the calculated bands' states within 1.2 eV of the band edges, with BoltzTraP2's limit on the Fermi function's argument (fd._FD_XMAX) set to 60. For the second set, our script finds the mean squared velocity at each energy in bins of 0.005 meV, on up to eight randomly shifted k-meshes.", "BoltzTraP2 interpolated the bands from 279 k-points that symmetry leaves distinct, and misses further points near the edges by about 1 meV. The crystal's lattice planes lie up to 9.2 Å apart, so each k-point near a band edge was put on a line of 12 across the zone, at right angles to those planes. As a check, the sums were repeated with lines of half as many, and with a Fourier series that is smoother from one line to the next, each time with other random shifts. That changes the given tables of Seebeck coefficients and conductivities by 2% or less, with a coefficient's size taken as at least 86 μV/K and at most 500.", "The values without an axis are for grains of all orientations side by side. In so low a symmetry the axes are the conductivity's principal ones, which are found anew at each doping and temperature. It can conduct under 5% as well along the third as it does at best, so the coefficient there is of little use."]}, "run_times": {"this_property": ["r²SCAN+SOC single point with band energies, 3 runs (24 atoms, 36 k-points): from 57 s (bands at 43 k-points) to 7.9 min (bands at 187 k-points) on 16 vCPUs, summing to 10 min.", "BoltzTraP2, band interpolation and Boltzmann transport, 3 runs (24 atoms, 36 bands): from 47 s to 49 s (both of those: 279 irreducible k-points) on 4 vCPUs (Intel Xeon), summing to 2.4 min.", "BoltzTraP2, band interpolation and search for valleys (24 atoms, 36 bands, 98 irreducible k-points): 3 s on 4 vCPUs (AMD EPYC).", "Together these used 3.0 vCPU-hours."]}}